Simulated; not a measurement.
{"material": "amorphous Al₄₉Si₃₂Hf₁₉ oxynitride with 20% N", "nominal_atomic_percent": {"Al": 18.88, "Hf": 7.32, "N": 12.29, "O": 49.18, "Si": 12.33}, "how_its_cells_were_made": "The learned potential PET-MAD-S 1.6 cooled 6 melts of about 97 atoms (starting temperature 3700 to 4300 K) at 81 to 95 K/ps, with its pressure corrected to DFT's, to 45% of their starting temperature, and then to 300 K in a few ps. VASP, in r²SCAN+rVV10 without spin, then relaxed each glass's atoms and volume at 0 K. Springs kept the hot anions from pairing. So fast a quench leaves more disorder than a real glass has, and the composition may really crystallise or unmix.", "cell": "Number 3 of 6. One cell's values scatter about the glass's.", "atoms_in_the_cell": {"Al": 20, "Hf": 7, "N": 12, "O": 50, "Si": 12}, "structure": {"method": "A learned potential's quench, last relaxed in r²SCAN+rVV10 by our DFT code.", "cubic_cell_side_angstrom": 10.416, "positions_angstrom": {"Al": [[1.79, 8.24, 4.05], [9.75, 6.45, 4.59], [9.51, 2.32, 0.26], [2.64, 3.03, 7.52], [5.79, 3.74, 7.9], [5.66, 4.41, 2.46], [6.32, 0.86, 8.32], [4.76, 7.24, 3.32], [3.17, 5.64, 8.63], [10.35, 2.16, 5.31], [2.31, 5.34, 4.65], [7.81, 5.68, 7.19], [3.96, 10.0, 1.95], [9.03, 10.36, 9.53], [0.49, 4.59, 6.82], [8.85, 2.73, 7.92], [8.78, 10.36, 6.7], [6.66, 0.29, 0.78], [3.55, 10.39, 9.07], [7.54, 7.72, 1.59]], "Hf": [[2.37, 5.84, 1.56], [6.39, 1.82, 3.56], [9.49, 9.94, 3.48], [6.74, 8.31, 8.77], [6.86, 7.97, 5.1], [4.17, 8.55, 6.69], [4.09, 2.47, 10.2]], "N": [[2.31, 1.66, 2.77], [6.14, 7.88, 6.96], [5.57, 1.14, 9.96], [0.51, 10.11, 1.91], [7.72, 10.05, 8.22], [9.97, 8.79, 9.95], [1.62, 4.55, 8.32], [3.07, 6.54, 10.2], [3.06, 0.37, 0.54], [4.75, 3.01, 3.23], [4.79, 0.1, 7.45], [3.85, 6.57, 7.2]], "O": [[9.01, 3.34, 1.57], [7.21, 3.81, 3.31], [4.27, 8.26, 1.62], [9.07, 8.45, 2.08], [6.03, 4.15, 0.71], [6.12, 4.89, 6.61], [1.18, 2.97, 6.32], [10.29, 6.16, 9.67], [0.05, 8.06, 4.25], [2.75, 9.65, 3.41], [1.15, 7.5, 1.67], [0.54, 7.49, 7.63], [9.28, 5.55, 3.2], [1.08, 4.65, 0.74], [9.6, 1.45, 8.9], [8.26, 9.47, 5.23], [6.57, 7.7, 3.04], [5.91, 1.18, 5.31], [4.81, 8.61, 4.73], [9.72, 3.19, 4.14], [0.01, 9.9, 7.02], [3.29, 3.62, 1.16], [8.13, 0.85, 3.19], [7.04, 4.93, 8.81], [2.46, 9.33, 8.08], [0.74, 5.63, 5.41], [8.29, 6.55, 5.63], [2.77, 6.83, 3.74], [2.12, 8.64, 5.77], [7.79, 6.19, 0.8], [2.88, 1.75, 8.73], [3.17, 1.0, 5.37], [8.31, 0.86, 0.49], [4.58, 5.8, 2.26], [5.7, 6.72, 10.04], [7.02, 2.47, 7.93], [2.2, 4.34, 3.25], [9.15, 4.4, 7.06], [4.42, 2.7, 6.9], [4.29, 4.12, 8.86], [6.95, 8.97, 0.45], [9.03, 1.68, 6.36], [0.63, 0.63, 4.58], [5.57, 0.36, 2.25], [5.38, 6.22, 4.71], [3.49, 4.6, 5.66], [4.61, 8.8, 9.41], [0.78, 1.95, 0.48], [9.6, 3.7, 9.45], [8.4, 7.14, 8.29]], "Si": [[0.47, 4.67, 9.69], [4.72, 5.62, 6.06], [4.34, 7.57, 0.07], [4.57, 1.23, 6.21], [3.17, 3.12, 2.71], [1.59, 0.89, 1.31], [0.09, 8.63, 1.17], [9.92, 7.46, 8.89], [8.88, 3.99, 3.0], [1.22, 8.9, 7.13], [2.23, 0.66, 4.1], [6.71, 5.39, 10.35]]}}, "density": {"method": "The volume that VASP's r²SCAN+rVV10 gave after the learned potential's quench.", "known_error": "It was 4% from the measured density (root mean square) in 45 oxide glasses and dense films.", "g_per_cm3": 4.55}, "thermal_conductivity": {"method": "Calculated by the harmonic theory of Allen and Feldman, in r²SCAN+rVV10 without spin, by our plane-wave PAW DFT code. That relaxed the cell's atoms again at its volume, to 0.003 eV/Å, and found its force constants by perturbation theory, at 500 eV and Γ. They were interpolated to 4×4×4 wavevectors, with the long-ranged forces of the Born charges. A mode's diffusivity sums its couplings to the others by the heat flux, and we gave that sum's delta function a Gaussian's standard deviation of 1.5 meV, which is four spacings of the lower half of the modes. The modes have Bose–Einstein statistics, and the structure is frozen at every temperature. Anharmonicity, the long free paths of sound waves, any electrons' heat and a film's interfaces are left out.", "known_error": "It usually reads low, and it failed its check on films. For about 55 bulk oxide glasses at room temperature, it gave a median 0.8 of the measured value, and 0.65 to 1.1 for eight in ten. About a quarter of those were measured as diffusivities, which we multiplied by our own heat capacities. For 19 oxide and nitride films the median was 0.8 too, but that range was 0.5 to 1.6, and it predicted the changes between one laboratory's films no better than assuming none. In–Zn and In–Ga–Zn oxides read 0.45 to 0.75, and no oxide of Hf or Zr could be checked. Other temperatures are nearly unchecked, and the cold values can be much lower still, as Si₃N₄'s was at 100 K.", "at_300_k_w_per_m_k": 1.05, "along_x_y_and_z_at_300_k_w_per_m_k": [1.11, 0.998, 1.04], "by_temperature_w_per_m_k": {"100 K": 0.423, "150 K": 0.651, "200 K": 0.826, "250 K": 0.954, "300 K": 1.05, "400 K": 1.17, "500 K": 1.25, "600 K": 1.29}}, "dielectric_response": {"method": "Perturbation theory in r²SCAN+rVV10 by our DFT code, on a shifted 2×2×2 mesh, with the ions' part from the harmonic modes at Γ. One soft mode can dominate that part in a cell.", "known_error": "These weren't themselves checked against measurements. In 356 oxide cells both constants were a median 2% above those of a method in VASP, whose static constant erred by about 25% against measured oxides. That one was 1.6 to 1.8 times too high for five of nine films with much La or Zr, and only 0.4 to 0.6 of the four highest measured constants, those of Nb₂O₅, SrTa₂O₆, LaLuO₃ and a bismuth borate.", "electronic_dielectric_constant": 3.41, "static_dielectric_constant": 11.0, "mean_born_charges_e": {"Al": 2.89, "Hf": 4.54, "N": -2.42, "O": -2.0, "Si": 3.31}}, "run_times": ["r²SCAN+rVV10 relaxation, perturbation theory with a field and Allen–Feldman sums in our DFT code (101 atoms): 463 s on 16 vCPUs (AMD EPYC)."]}